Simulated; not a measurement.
{"formula": "Ag2NiRhO4", "space_group": "P2/m", "property": "orbital make-up of the electronic states", "method": {"name": "r²SCAN+U (U = 2.4 eV on Ni), with Löwdin's projections of the states", "program": "our DFT code", "known_error": "In our tests on eleven compounds of Cr to Ni, VASP's U, which acts on other orbitals than our DFT code's, gave the d states 1 to 9 points more of the valence edge, in one made the lowest empty state another band's, and moved the d states' centre up by up to 0.4 eV and the anion's p down by up to 0.6 in the five where those were compared, while another choice of orbitals often changes a share by 10 to 60% of itself."}, "notes": ["Our DFT code projects the states on free atoms' orbitals, made orthogonal by Löwdin's method, and our own script averages over energy, so counts and shares are approximate.", "A shell's centre is the mean energy of the middle 80% of its filled states, over all its element's atoms, and its marks are the means around their 10% and 90% points. Its count includes its share of the bonds, so a formally empty shell has one too.", "What a shell has below the lowest energy that is counted, as in the 2s bands of N, O and F, is left out, so its count can be short.", "Energies are from the Fermi level, and states are counted down to −12 eV. A shell may have gaps between its marks, so its centre is a mean and needn't be a level. Weight in a distant band can pull a mark far out, and the centre too.", "The U lowers the filled states of the shell that it acts on and raises the empty ones, so these figures depend on its size.", "Densities of states are of both spins, and are converged to about 5%, except beside narrow peaks and in dips. Those at the Fermi level are averaged over about 0.1 eV, so beside a steep edge they take in its tail.", "The rest of the states lies in shells that aren't named, such as most elements' outer s, or in no orbital, as between the atoms. Most metals' empty p shells aren't projected on, so their neighbours' counts and shares take in part of that weight.", "The remaining notes are on the crystal's structure and ground state.", "r²SCAN+U can choose the wrong magnetic order, or give one to a crystal that really has none."], "caution": "The crystal's structure or ground state is in some doubt; see the notes after the results.", "structure": {"cell": {"a": 5.246, "b": 3.029, "c": 6.435, "beta": 106.02}, "sites": [["Ag", "1a", 0, 0, 0], ["Ag", "1e", 0.5, 0.5, 0], ["Ni", "1f", 0, 0.5, 0.5], ["Rh", "1g", 0.5, 0, 0.5], ["O", "2m", 0.1169, 0, 0.3392], ["O", "2n", 0.3977, 0.5, 0.6661]], "relaxed_in": "r²SCAN+U (U = 2.4 eV on Ni)", "starting_structure": "a guess, made by putting other elements into another crystal's structure, and relaxing or resizing it with learned potentials"}, "values": {"filled_shells": {"Ag 4d": {"electrons_per_atom": 9.7, "centre_eV": -3.72, "lower_mark_eV": -5.4, "upper_mark_eV": -2.2}, "Ni 3d": {"electrons_per_atom": 8.2, "centre_eV": -3.24, "lower_mark_eV": -6.0, "upper_mark_eV": -1.5}, "Rh 4d": {"electrons_per_atom": 7.1, "centre_eV": -2.88, "lower_mark_eV": -6.7, "upper_mark_eV": -0.4}, "O 2p": {"electrons_per_atom": 5.0, "centre_eV": -4.23, "lower_mark_eV": -6.7, "upper_mark_eV": -1.1}}, "states_at_the_fermi_level_per_eV_per_atom": 0.4, "mean_states_per_eV_per_atom_in_ranges_from_the_fermi_level": {"−1.5 to 0 eV": 0.67, "−0.3 to 0 eV": 0.43, "0 to 0.3 eV": 0.3, "0 to 1.5 eV": 0.085}, "shares_at_the_fermi_level_percent": {"Rh 4d": 44, "O 2p": 37, "Ag 4d": 7, "Ni 3d": 5, "the rest": 7}, "states_at_the_fermi_level_per_eV_per_atom_of_its_element": {"Ag 4d": 0.11, "Ni 3d": 0.16, "Rh 4d": 1.41, "O 2p": 0.29}}, "ground_state": {"method": "r²SCAN+U", "program": "our DFT code", "energy_above_hull_meV_per_atom": 0, "magnetic_order": "ferrimagnetic"}, "notes_on_the_results": {"notes": ["Within 1.5 eV of the Fermi level the density of states, per eV and atom and averaged over about 0.1 eV, is highest (0.80) at −0.80 eV. Unaveraged, it is under 0.002, as in a gap or a very light band, from about +0.88 to +1.43 eV.", "The remaining notes are on the crystal's structure and ground state.", "The electrons with a U may settle in several states, and this is the lowest that a search found in this cell.", "The crystal comes out as a metal with its U, which suits insulators: a U favours moments, and an order of charges or orbitals that would open a gap can be missed.", "The ground state leaves out spin–orbit coupling, which is strong on Rh, and can change or remove the moments, and with them the order and any gap."]}, "run_times": {"this_property": ["Our DFT code, r²SCAN+U single point with density of states (8 atoms, 504 k-points, 3,146-point k-mesh for the density of states, spin-polarised): 90 s on 16 vCPUs (AMD EPYC)."]}}